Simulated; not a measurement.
{"material": "amorphous SiO₂/largely crystalline HfO₂ with an oxide layer of 50% Mg and 50% V, at 3.6×10¹⁴ cations/cm²", "family": "thinner and thicker dipole layers between amorphous silica and largely crystalline hafnia", "design": {"dopant": "V", "codopant": "Mg", "share": 50, "cations": 4}, "added_cations_1e14_per_cm2": {"Mg": 1.81, "V": 1.81}, "method": "Learned potentials made this structure. NEP89 quenched the two films, and PET-MAD relaxed them, and then, with every mass set to 25 u, melted the middle of the stack at 5000 K, held it at 3200 K for 4.5 ps, cooled it to 1400 K in 9 ps and then to 100 K, and relaxed it. r²SCAN at 500 eV (PAW, Γ point, dipole correction) then relaxed it for up to 12 steps, towards 0.12 eV/Å. Atoms tagged 0 stayed where the potentials put them, and those tagged 2 moved as one body. The undoped stacks' and crystalline oxides' values were calculated beforehand in the DFT code, with the same PAW files. A threshold shift is the vacuum step of a blank, which is the same stack with a layer of HfO₂, less this stack's. The blank's layer has as many cations as this one. What HSE06 adds to the blank is taken from a blank with eight. No cell was tested for whether bonds still join the silica to the hafnia.", "check_against_measurements": "At this dose the method failed its check. With La, Al and Y, mean shifts from the blank were 0.165 V off, where predicting no shift gives 0.166, though the three came out in the measured order. From the stack with no layer, which wasn't the check's zero, they were 0.05 V off. The measured values were interpolated or scaled from other doses, and the other elements and quantities are unchecked at this one. Measured with Mg alone, in other stacks: −0.2 V (Ritzenthaler et al., ICICDT 2015) and −0.5 V (Sato et al., VLSI Symposium 2008), both at unknown doses. No measured shift was compared for V.", "limits": "There is no silicon channel, gate metal or fixed charge, and the layer was put at the interface by hand. The potentials have no explicit long-range electrostatics. PET-MAD's energies favour large dipoles more than r²SCAN's do, so it probably exaggerates differences between layers. The slab's free faces can set its gap. The melt's height is fixed by an assumed volume for each oxide, which the added thickness mostly repeats.", "note": "This is one small glass. Its step scatters from glass to glass by 0.6 to 1.2 V, depending on the layer, so only the mean of many is a prediction. A state's shares are as the DFT code divides it among the atoms, and another division would give other shares.", "zero_of_the_shifts": "The blank only adds HfO₂ to HfO₂, which should shift nothing, yet its vacuum step lies 0.21 ± 0.05 V from that of the stack with no layer, for an unknown cause. So the zero of these shifts is unsure by about that much, and those from the blank were mostly more negative than the measured ones. This layer's mean shift is negative from the blank and positive from the stack with no layer, so the calculation doesn't show which way it moves a threshold.", "threshold_shift_of_all_cells_V": {"mean": -0.188, "standard_error": 0.069, "cells": 125, "mean_from_the_stack_with_no_layer": 0.022}, "r2SCAN": {"vacuum_step_hafnia_less_silica_eV": -0.475, "slab_gap_eV": 2.194, "highest_filled_state_shares": {"O": 0.95, "Si": 0.0, "Hf": 0.05, "Mg": 0.0, "V": 0.0}, "lowest_empty_state_shares": {"O": 0.25, "Si": 0.0, "Hf": 0.03, "Mg": 0.01, "V": 0.71}, "threshold_shift_V": -1.317, "largest_force_left_eV_per_angstrom": 0.07, "dopants": {"Mg": {"effective_coordination_number": 3.45, "oxygen_bond_angstrom": 2.025, "share_of_its_oxygens_on_Si": 0.5, "share_of_its_oxygens_on_Hf": 0.33}, "V": {"effective_coordination_number": 3.9, "oxygen_bond_angstrom": 1.736, "share_of_its_oxygens_on_Si": 0.0, "share_of_its_oxygens_on_Hf": 0.89}}, "Si_O_Si_bridges": 44, "oxygens_on_one_Si": 8, "O_O_bonds": 0}, "structure_from_the_learned_potentials": {"cell_angstrom": [10.5, 10.5, 28.0], "elements": "O Si O O O O O O O O O O O Si Si Si O O Si Si O O O O Si Si O Si Si O Si O Si O O O O Si O Si Si O O O Si O O O O O Si O O O O O O O Si O Si O Si O O Si Si Si Si O O O O Hf O O O Hf O O O Hf O O Hf O O Hf Hf O O Hf O O O O Hf O O O O Hf Hf O Hf O Hf Hf O Hf O O O Hf O O Hf O O Hf O O O Hf Hf O Hf O O O O Hf Hf O O Hf O O O O O Hf O O O Mg O V O O O Mg O V O", "tags": "10011000111011110011001000001110011011000111110101101001111000011100110012112122211122112221111112212122222121121222112122112111221221122111222111111111111", "positions_angstrom": [[8.938, 7.737, 12.717], [8.002, 7.991, 6.171], [7.133, 3.147, 7.542], [7.838, 6.527, 9.692], [2.528, 5.973, 11.17], [8.863, 3.274, 5.634], [6.727, 7.056, 5.784], [1.797, 2.548, 8.621], [0.133, 4.846, 12.059], [3.046, 3.861, 12.998], [0.52, 7.385, 11.332], [3.029, 1.208, 6.707], [10.466, 9.928, 12.149], [5.825, 0.771, 11.732], [10.244, 3.392, 12.853], [3.262, 4.453, 14.51], [7.755, 9.486, 5.509], [6.931, 1.698, 5.285], [4.364, 3.586, 11.993], [3.617, 9.604, 12.263], [6.109, 5.636, 7.917], [7.339, 0.576, 7.645], [9.645, 2.085, 10.403], [2.779, 5.827, 8.522], [5.842, 5.8, 6.33], [6.678, 1.872, 8.412], [9.803, 2.257, 8.089], [6.895, 0.259, 6.086], [4.903, 9.337, 9.638], [1.399, 6.39, 13.661], [1.222, 6.137, 12.086], [10.271, 7.116, 8.302], [10.006, 3.238, 6.771], [2.501, 0.286, 12.217], [5.578, 4.412, 12.656], [5.298, 10.439, 6.089], [5.005, 6.076, 10.172], [8.202, 2.235, 11.111], [10.113, 4.796, 7.217], [2.876, 5.554, 6.923], [8.895, 7.682, 8.96], [7.131, 2.4, 9.891], [8.654, 3.414, 12.204], [5.789, 0.061, 10.249], [9.873, 8.496, 11.65], [0.585, 2.05, 12.443], [8.03, 8.326, 7.755], [3.807, 3.921, 10.474], [1.516, 6.285, 6.338], [5.091, 10.188, 12.708], [1.0, 0.623, 11.741], [4.183, 9.732, 8.254], [7.41, 1.111, 12.01], [0.881, 2.665, 6.122], [4.234, 6.1, 6.199], [9.191, 8.717, 10.163], [3.904, 5.954, 14.618], [3.813, 8.954, 10.769], [3.498, 5.449, 9.997], [3.01, 3.944, 6.729], [10.464, 6.344, 6.878], [6.355, 4.455, 5.514], [4.367, 0.51, 7.292], [10.307, 3.534, 14.428], [1.06, 0.683, 10.092], [6.215, 6.582, 9.238], [2.219, 2.569, 7.041], [7.271, 3.165, 5.929], [0.365, 1.911, 9.281], [5.9, 8.159, 9.187], [9.401, 7.14, 5.872], [5.075, 1.674, 8.195], [9.085, 4.676, 16.809], [9.168, 10.005, 22.287], [3.832, 4.735, 18.119], [0.375, 7.219, 18.925], [5.668, 8.541, 20.894], [7.529, 3.324, 17.13], [2.168, 0.764, 20.707], [2.169, 3.289, 20.896], [7.418, 0.798, 22.663], [9.148, 5.914, 18.456], [6.313, 5.189, 16.608], [6.376, 10.223, 17.087], [7.417, 7.422, 21.184], [3.916, 6.049, 22.655], [3.796, 2.156, 19.146], [5.432, 0.931, 18.5], [2.168, 10.006, 22.289], [3.919, 8.857, 22.715], [9.166, 0.758, 20.704], [3.548, 8.598, 17.785], [5.6, 7.699, 17.409], [3.097, 8.505, 13.269], [0.808, 8.593, 15.566], [5.64, 2.663, 17.457], [2.589, 7.493, 14.834], [3.918, 0.799, 22.659], [2.168, 8.539, 20.896], [7.261, 3.114, 15.176], [5.669, 6.015, 20.702], [2.287, 0.835, 18.553], [3.918, 2.174, 21.188], [9.168, 3.284, 20.899], [5.668, 4.758, 22.284], [7.415, 3.608, 22.714], [3.916, 7.425, 21.186], [0.252, 3.536, 16.416], [7.417, 8.856, 22.71], [3.684, 3.004, 16.959], [3.852, 7.125, 19.108], [0.419, 3.606, 22.714], [4.448, 3.5, 15.134], [5.669, 10.007, 22.287], [9.17, 8.536, 20.896], [0.415, 6.047, 22.664], [9.236, 0.823, 18.543], [9.302, 2.117, 17.028], [9.171, 6.008, 20.703], [2.184, 5.798, 18.589], [2.162, 6.013, 20.705], [3.918, 3.608, 22.713], [7.472, 4.589, 18.817], [6.306, 4.653, 14.597], [0.417, 7.419, 21.189], [4.113, 8.832, 15.767], [5.889, 5.875, 18.468], [3.824, 0.913, 17.051], [0.418, 8.855, 22.715], [7.417, 6.05, 22.655], [1.709, 9.469, 17.957], [2.168, 4.757, 22.287], [7.417, 2.171, 21.189], [0.423, 1.589, 19.154], [7.442, 1.672, 18.947], [0.418, 2.17, 21.188], [5.668, 3.291, 20.893], [0.616, 4.67, 18.198], [4.038, 9.98, 19.079], [9.66, 9.616, 17.605], [5.67, 0.765, 20.707], [9.168, 4.756, 22.287], [0.416, 0.796, 22.659], [7.516, 7.086, 19.014], [2.136, 4.267, 15.669], [8.651, 7.322, 14.722], [1.735, 2.267, 17.148], [5.895, 8.855, 16.18], [4.868, 2.055, 11.84], [7.825, 5.734, 13.993], [2.242, 7.078, 16.976], [8.557, 5.755, 12.243], [9.505, 7.182, 16.737], [0.254, 8.354, 17.156], [7.057, 8.397, 15.125]]}, "structure_after_r2SCAN": {"cell_angstrom": [10.5, 10.5, 28.0], "elements": "O Si O O O O O O O O O O O Si Si Si O O Si Si O O O O Si Si O Si Si O Si O Si O O O O Si O Si Si O O O Si O O O O O Si O O O O O O O Si O Si O Si O O Si Si Si Si O O O O Hf O O O Hf O O O Hf O O Hf O O Hf Hf O O Hf O O O O Hf O O O O Hf Hf O Hf O Hf Hf O Hf O O O Hf O O Hf O O Hf O O O Hf Hf O Hf O O O O Hf Hf O O Hf O O O O O Hf O O O Mg O V O O O Mg O V O", "tags": "10011000111011110011001000001110011011000111110101101001111000011100110012112122211122112221111112212122222121121222112122112111221221122111222111111111111", "positions_angstrom": [[9.095, 7.622, 12.594], [8.002, 7.991, 6.171], [7.133, 3.147, 7.542], [7.859, 6.507, 9.723], [2.604, 5.817, 11.138], [8.863, 3.274, 5.634], [6.727, 7.056, 5.784], [1.797, 2.548, 8.621], [0.142, 4.8, 11.786], [3.186, 3.611, 12.732], [0.665, 7.373, 11.185], [3.029, 1.208, 6.707], [10.598, 9.888, 12.054], [5.881, 0.582, 11.661], [10.385, 3.297, 12.553], [3.466, 4.156, 14.238], [7.755, 9.486, 5.509], [6.931, 1.698, 5.285], [4.486, 3.386, 11.722], [3.664, 9.466, 12.179], [6.109, 5.636, 7.917], [7.339, 0.576, 7.645], [9.595, 1.443, 10.258], [2.779, 5.827, 8.522], [5.842, 5.8, 6.33], [6.678, 1.872, 8.412], [9.803, 2.257, 8.089], [6.895, 0.259, 6.086], [4.942, 9.247, 9.57], [1.375, 6.196, 13.523], [1.246, 6.061, 11.936], [10.271, 7.116, 8.302], [10.006, 3.238, 6.771], [2.604, 0.188, 12.103], [5.75, 4.16, 12.344], [5.298, 10.439, 6.089], [5.038, 6.052, 10.2], [8.268, 1.948, 11.016], [10.113, 4.796, 7.217], [2.876, 5.554, 6.923], [8.895, 7.682, 8.96], [7.169, 2.326, 9.88], [8.833, 3.181, 11.931], [5.92, -0.121, 10.184], [10.004, 8.455, 11.574], [0.808, 2.075, 11.966], [8.03, 8.326, 7.755], [3.932, 3.825, 10.228], [1.516, 6.285, 6.338], [5.138, 10.026, 12.652], [1.144, 0.526, 11.525], [4.183, 9.732, 8.254], [7.444, 0.922, 11.981], [0.881, 2.665, 6.122], [4.234, 6.1, 6.199], [9.225, 8.709, 10.142], [4.021, 5.678, 14.298], [3.873, 8.824, 10.689], [3.56, 5.38, 9.938], [3.01, 3.944, 6.729], [10.464, 6.344, 6.878], [6.355, 4.455, 5.514], [4.367, 0.51, 7.292], [10.532, 3.292, 14.12], [1.236, 0.495, 9.873], [6.229, 6.534, 9.246], [2.219, 2.569, 7.041], [7.271, 3.165, 5.929], [0.389, 1.728, 9.205], [5.892, 8.074, 9.039], [9.401, 7.14, 5.872], [5.075, 1.674, 8.195], [9.327, 4.277, 16.473], [9.436, 9.531, 21.952], [4.067, 4.284, 17.783], [0.634, 6.785, 18.618], [5.936, 8.068, 20.558], [7.779, 2.912, 16.764], [2.436, 0.29, 20.372], [2.437, 2.816, 20.56], [7.687, 0.325, 22.328], [9.394, 5.478, 18.137], [6.544, 4.809, 16.26], [6.67, 9.838, 16.73], [7.685, 6.949, 20.848], [4.185, 5.575, 22.319], [4.07, 1.72, 18.807], [5.702, 0.515, 18.158], [2.437, 9.533, 21.953], [4.188, 8.383, 22.379], [9.434, 0.285, 20.369], [3.801, 8.146, 17.515], [5.855, 7.32, 17.114], [3.095, 8.334, 13.107], [0.998, 8.298, 15.36], [5.903, 2.219, 17.068], [2.726, 7.188, 14.617], [4.187, 0.325, 22.323], [2.437, 8.066, 20.561], [7.515, 2.749, 14.796], [5.937, 5.542, 20.367], [2.544, 0.423, 18.206], [4.186, 1.7, 20.852], [9.436, 2.811, 20.563], [5.936, 4.284, 21.948], [7.683, 3.135, 22.378], [4.185, 6.951, 20.85], [0.499, 3.144, 16.109], [7.685, 8.383, 22.375], [3.948, 2.577, 16.6], [4.124, 6.643, 18.782], [0.688, 3.132, 22.378], [4.685, 3.21, 14.793], [5.937, 9.534, 21.952], [9.438, 8.062, 20.56], [0.684, 5.573, 22.328], [9.49, 0.436, 18.22], [9.548, 1.712, 16.677], [9.44, 5.535, 20.367], [2.437, 5.335, 18.262], [2.431, 5.539, 20.369], [4.187, 3.134, 22.378], [7.702, 4.156, 18.46], [6.566, 4.303, 14.265], [0.686, 6.946, 20.853], [4.33, 8.448, 15.505], [6.139, 5.463, 18.139], [4.072, 0.506, 16.708], [0.687, 8.382, 22.38], [7.686, 5.576, 22.32], [1.965, 9.047, 17.696], [2.436, 4.283, 21.951], [7.685, 1.698, 20.854], [0.686, 1.185, 18.808], [7.694, 1.259, 18.621], [0.687, 1.697, 20.852], [5.936, 2.817, 20.558], [0.842, 4.232, 17.903], [4.325, 9.558, 18.727], [9.859, 9.183, 17.4], [5.939, 0.291, 20.371], [9.436, 4.282, 21.952], [0.684, 0.323, 22.324], [7.771, 6.653, 18.68], [2.361, 3.922, 15.398], [8.906, 6.945, 14.526], [1.989, 1.859, 16.796], [6.114, 8.473, 15.868], [4.892, 1.835, 11.585], [8.056, 5.429, 13.663], [2.463, 6.675, 16.691], [8.606, 5.744, 11.88], [9.744, 6.778, 16.457], [0.482, 7.962, 16.933], [7.219, 7.953, 14.789]]}, "run_times": ["melt and quench of 2 cells with the learned potential PET-MAD, 64 runs (155 atoms): 1,816 to 5,618 s each on 4 vCPUs (AMD EPYC, Intel Xeon).", "r²SCAN relaxation, 128 runs (155 atoms): 90 to 798 s each on 16 vCPUs (AMD EPYC, Intel Xeon).", "HSE06 single point, 4 runs (155 atoms): 434 to 780 s each on 16 vCPUs (AMD EPYC)."]}